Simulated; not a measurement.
{"formula": "CaBiO3", "space_group": "R-3", "property": "optical response and colour of a metal", "method": {"name": "r²SCAN", "program": "dft", "known_error": "In our tests on 21 metals, its reflectance near 633 nm missed the measured one by 4 percentage points in the median, but by 19 to 28 in copper, TiN and AuAl₂, and in an earlier test by 38 in VN."}, "notes": ["The spectrum is that of independent particles, without local fields or spin–orbit coupling. The free electrons' damping isn't calculated, but taken as 0.1 eV. The transitions between bands are smeared by 0.1 eV, and their lifetimes, which would smooth peaks and dips, are left out.", "A reflectance is a flat surface's at normal incidence, and the colour is that of its mirror reflection in daylight. They and ε are means over polarisations. The film is free-standing and has that mean ε, and the sunlight is AM1.5G. The sphere is far smaller than the wavelength, and a value for a range is a mean over photon energy. The dip is the lowest clear local minimum from 390 to 750 nm, and its place is only rough."], "caution": "Some of these results are doubtful; see the notes after them.", "structure": {"cell": {"a": 5.895, "c": 15.024}, "sites": [["Ca", "6c", 0, 0, 0.1372], ["Bi", "6c", 0, 0, 0.3548], ["O", "18f", 0.0118, 0.2923, 0.2553]], "relaxed_in": "r²SCAN", "starting_structure": "a calculated one from the Open Quantum Materials Database"}, "values": {"unscreened_plasma_energy_of_free_electrons_eV": null, "polarisation_of_plasmon_and_onset": "none, as they are those of the mean ε", "lowest_plasmon_eV": null, "interband_onset_eV": null, "reflectance_percent": {"450 nm": 18, "550 nm": 19, "633 nm": 15, "650 nm": 14}, "permittivity_at_633_nm": {"ε1": 5.0, "ε2": 0.01}, "dip_in_reflectance": {"wavelength_nm": 410, "reflectance_percent": 13}, "interband_ε2": {"0.5 eV": 11, "0.75 eV": 1.4, "1 eV": 0.59, "1.25 eV": 0.26, "1.5 eV": 0.1, "2 eV": 0.02, "3 eV": 1.5, "5 eV": 2.9}, "colour_CIELAB": {"L*": 50, "a*": -8, "b*": 0, "C*": 8}, "sunlight_absorbed_by_an_opaque_piece_percent": 81, "daylight_through_a_10_nm_film_percent": 86, "width_of_hyperbolic_range_eV": 0.48, "absorption_of_a_small_sphere_in_water_um2_per_um3": {"400 to 700 nm": 5.3, "700 to 1350 nm": 0.93}, "mean_interband_ε2_from_800_to_2500_nm": 1.4}, "ground_state": {"method": "r²SCAN", "program": "dft", "energy_above_hull_meV_per_atom": 74, "magnetic_order": "none"}, "notes_on_the_results": {"notes": ["In this method it is a semimetal, whose few free carriers depend on how the Fermi level is smeared. Their plasma energy comes out about 0.5 eV (0.6 across c and 0.1 along c), which is too rough to count as a value, and the plasmon gets none either.", "Up to 8 eV, the mean ε₂ of the transitions between bands has local peaks of 3.2 at 2.7 eV, 1.7 at 3.8 eV and 6.1 at 5.8 eV. It is already over 1 at 0.3 eV, the lowest energy that is looked at, so no onset is given. But it falls under 1 higher up. Counting only energies below 5 eV, it stays there longest from 0.84 eV, and that stretch ends at 2.31 eV.", "Between 0.5 and 5 eV, a small sphere of it in water absorbs with its most prominent peak at 0.80 eV, where its cross-section for each volume is 61 μm² per μm³ and ε is −3.5 + 0.94i for the polarisation that absorbs most. The sphere's plasmon needs ε₁ near −3.5 and a small ε₂.", "From 0.47 eV to 0.95 eV the crystal is hyperbolic: ε₁ is negative for one polarisation and positive for another, and in both larger in size than ε₂. The loss matters least at 0.89 eV, where ε is −1.5 + 0.54i across c and 4.1 + 1.5i along c. Its lower end is set by the negative ε₁, and just beyond it ε is −21 + 22i across c. Its upper end is set by the negative ε₁, and just beyond it ε is −0.36 + 0.37i across c.", "The remaining notes are on the crystal's structure and ground state.", "The crystal lies 74 meV per atom above another structure of this formula, one from OQMD in space group R3.", "The ground state's bands, in r²SCAN, touch or overlap only slightly, and that functional can close a real gap."]}, "run_times": {"this_property": ["r²SCAN single point with independent-particle optics (10 atoms, 432 k-points, 100 bands, k·p interpolation between the k-points): 75 s on 4 vCPUs (AMD EPYC)."]}}